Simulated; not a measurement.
{"formula": "VMoO2", "space_group": "Pc", "property": "altermagnetism and spin splitting", "method": {"name": "r²SCAN+U (U = 1 eV on V and 2.7 eV on Mo)", "program": "our DFT code", "known_error": "Its classing of a given order agreed with a second analysis for all 137 antiferromagnets in our tests, so it is as sure as the calculated order and structure."}, "notes": ["In the calculated order, spins are opposed in all of the Mo–Mo pairs at 2.90 Å and in none of the V–V pairs at 3.03 Å. The real crystal's pattern can be another.", "The remaining notes are on the crystal's structure and ground state.", "The gap in r²SCAN+U may be too narrow, but a U on Mo or W can also open a gap in a crystal that is really a metal.", "r²SCAN+U can choose the wrong magnetic order, or give one to a crystal that really has none.", "In r²SCAN+U, our DFT code puts Mo₂O₃, of which our lists have no measured sample, 0.2 eV per Mo below a mixture of Mo and MoO₂, while VASP, whose U acts on differently defined d orbitals, puts it 0.1 above. So the energy of a reaction in which trivalent Mo changes its valence is unsure by a few tenths of an eV per Mo, which can bear on the energy above the hull.", "With a U, an order of the d orbitals can distort a crystal far more than it really does."], "caution": "The crystal's structure or ground state is in some doubt; see the notes after the results.", "values": {"is_altermagnet": false, "largest_spin_moment_within_a_sphere_μB": 2.03}, "structure": {"cell": {"a": 6.547, "b": 3.053, "c": 5.258, "beta": 106.36}, "sites": [["V", "2a", 0, 0.2474, 0], ["Mo", "2a", 0.4992, 0.2992, 0.5022], ["O", "2a", 0.162, 0.2367, 0.3845], ["O", "2a", 0.837, 0.2738, 0.6134]], "relaxed_in": "r²SCAN+U (U = 1 eV on V and 2.7 eV on Mo)", "starting_structure": "a calculated one from the Alexandria database"}, "ground_state": {"method": "r²SCAN+U", "program": "our DFT code", "energy_above_hull_meV_per_atom": 243, "magnetic_order": "antiferromagnetic"}, "notes_on_the_results": {"notes": ["It isn't an altermagnet, since a translation takes one spin's atoms to the other's, which makes the two spins' bands the same at every k-point. None of the orders that were searched is one.", "The remaining notes are on the crystal's structure and ground state.", "The crystal's relaxation began in space group R-3m with 4 atoms in the primitive cell, and didn't keep that symmetry.", "The lowest calculated mixture of competing phases rests on the fitted energy of Mo, with which that metal's compounds are usually off by 0.1 eV for each of its atoms, and seldom by over 0.3. Alloys and other metal-rich compounds of Mo are left out in r²SCAN+U, and one of them might lower the mixture.", "A U works against bonds between atoms of Mo or W, and favours moments in their place: in our tests with r²SCAN, it removed the pairs of MoO₂'s measured structure, and took the real La₂Mo₂O₇ from 9 to 67 meV per atom above the hull. Here such atoms have moments and lie near enough to bond, so those moments, the structure and any gap may be false, and the crystal may seem more stable than it is."]}}